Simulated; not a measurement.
{"formula": "ScInO3", "space_group": "Pnma", "property": "surface energy and band edges", "of": {"face": "(0 1 0)", "terminations": ["half a plane of O, with In at 0.71 Å beneath it as cut", "half a plane of O, with ScO at 1.33 Å beneath it as cut"]}, "method": {"name": "r²SCAN on a slab", "program": "dft"}, "notes": ["The cut leaves half of one plane on each side, and a face that ends in a whole plane can have very different values.", "The cut breaks 13.7 In–O (2.10 to 2.29 Å) and 6.9 Sc–O (2.05 to 2.53 Å) bonds per nm², for the two new faces together.", "The slab's two sides differ, so its energy and stress are their means, and any pair of numbers is in the order of the terminations.", "The slab is bare and stoichiometric. A learned potential (PET-OMat) chose its cut.", "The remaining notes are on the crystal's structure and ground state.", "The gap in r²SCAN is typically 20 to 30% too narrow, by our tests."], "caution": "Some of these results are doubtful; see the notes after them.", "structure": {"cell": {"a": 5.539, "b": 8.197, "c": 5.263}, "sites": [["Sc", "4c", 0.0527, 0.25, 0.4791], ["In", "4a", 0, 0, 0], ["O", "4c", 0.4036, 0.25, 0.6642], ["O", "8d", 0.1839, 0.5872, 0.6797]], "relaxed_in": "r²SCAN", "starting_structure": "a guess, made by putting other elements into a known structure and scaling its cell", "slab": {"atoms": 120, "thickness_A": 24.6, "surface_cell": {"a": 7.64, "b": 7.64, "gamma": 87.1}}}, "values": {"mean_surface_energy_J_per_m2": null, "ionisation_energy_eV": null, "electron_affinity_eV": null}, "ground_state": {"method": "r²SCAN", "program": "dft", "energy_above_hull_meV_per_atom": 141, "magnetic_order": "none"}, "notes_on_the_results": {"notes": ["As cut, the slab has an electric field inside, from a polar cut or from charge that passes between its sides, and it wasn't relaxed. Another termination of this face needn't have one. Such a field tilts a slab's levels, and makes its energy depend on its thickness. So its figures are unreliable, and none is given as a value.", "The remaining notes are on the crystal's structure and ground state.", "Another structure of this formula, one from OQMD in space group R-3, lies 103 meV per atom below the crystal."], "on_the_method": {"known_error": "None applies, since it gives no value."}}, "run_times": {"this_property": ["The learned potential PET-OMat, first guess at the structure, which DFT may not use (20 atoms): 15 s on 4 vCPUs (AMD EPYC).", "The learned potential PET-OMat, screening and relaxations of candidate slabs, 4 runs (at most 128 atoms): from 2.7 min (1 face) to 19 min (12 faces) on 16 vCPUs (AMD EPYC), summing to 32 min.", "r²SCAN relaxation in a fixed cell, 6 runs (cell with vacuum): from 24 s (40 atoms, 8 k-points, 5 steps) to 2.2 min (120 atoms, 6 k-points, 11 steps) on 16 vCPUs (AMD EPYC), summing to 6.0 min.", "r²SCAN single point, 12 runs: from 20 s (20 atoms, 880 k-points) to 6.9 min (120 atoms, 64 k-points, cell with vacuum) on 16 vCPUs (AMD EPYC), summing to 16 min.", "r²SCAN single point, 7 runs: from 9 s (20 atoms, 48 k-points) to 31 s (40 atoms, 12 k-points, cell with vacuum) on 4 vCPUs (AMD EPYC), summing to 1.8 min.", "r²SCAN single point with band energies, 3 runs (cell with vacuum): from 55 s (60 atoms, 12 k-points, bands at 22 k-points) to 2.0 min (100 atoms, 12 k-points, bands at 18 k-points) on 16 vCPUs (AMD EPYC), summing to 4.8 min.", "r²SCAN single point with band energies, 2 runs (20 atoms, bands at 1 k-point): 5 s (24 k-points) and 6 s (32 k-points) on 4 vCPUs (AMD EPYC).", "HSE06 single point with band energies (20 atoms, 24 k-points, bands at 2 k-points): 12 s on 16 vCPUs (AMD EPYC).", "HSE06 single point, 2 runs (cell with vacuum): 60 s (40 atoms, 6 k-points) and 2.2 min (80 atoms, 4 k-points) on 16 vCPUs (AMD EPYC).", "Together these used 17 vCPU-hours.", "These runs were for 5 cuts of its faces together."]}}